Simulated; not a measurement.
{"formula": "Na3Ca2BiO6", "space_group": "Fddd", "property": "band gap under pressure", "method": {"name": "r²SCAN, from cells of slightly less and more volume with the shape and atoms relaxed, at 0 K", "program": "dft", "known_error": "In our tests of r²SCAN on nine mostly stiff crystals without moments, the gap's dE/d ln V was on average 1.0 eV from the measured one and its dE/dP 7 meV per GPa, though a soft crystal's error per GPa can be many times that."}, "notes": ["The slopes leave out spin–orbit coupling, which can change them.", "The remaining notes are on the crystal's structure and ground state.", "The gap in r²SCAN is typically 20 to 30% too narrow, by our tests."], "structure": {"origin_choice": 2, "cell": {"a": 6.695, "b": 9.595, "c": 19.934}, "sites": [["Na", "8a", 0.125, 0.125, 0.125], ["Na", "16g", 0.125, 0.125, 0.2881], ["Ca", "16g", 0.125, 0.125, 0.4555], ["Bi", "8b", 0.125, 0.125, 0.625], ["O", "16f", 0.125, 0.4027, 0.125], ["O", "32h", 0.0992, 0.3711, 0.7981]], "relaxed_in": "r²SCAN", "starting_structure": "a measured one from the Crystallography Open Database"}, "values": {"gap_slope_with_pressure_meV_per_GPa": 39.3, "gap_slope_with_log_volume_eV": -3.23, "least_direct_gap_slope_with_log_volume_eV": -3.41, "hydrostatic_bulk_modulus_GPa": 82.2}, "ground_state": {"method": "r²SCAN", "program": "dft", "energy_above_hull_meV_per_atom": 0, "band_gap_eV": 2.3, "band_gap_with_spin_orbit_eV": 2.33, "magnetic_order": "none"}, "notes_on_the_results": {"notes": ["With 2% less and more volume (steps of 0.02 in ln V), and the shape and atoms relaxed, the pressure changes by +1.72 and −1.57 GPa, which is a bulk modulus of 82.2 GPa. Each 1% of volume changes a by 0.34%, b by 0.40% and c by 0.27%.", "The r²SCAN gap changes by +65 meV when squeezed and by −64 meV when stretched, so dE/d ln V is −3.23 eV and dE/dP is 39.3 meV per GPa.", "The least direct gap changes by +68 meV when squeezed and by −68 meV when stretched, so its dE/d ln V is −3.41 eV and its dE/dP is 41.5 meV per GPa."]}, "run_times": {"this_property": ["r²SCAN relaxation in a fixed cell, 6 runs (24 atoms, 135 k-points): from 11 s (1 step) to 21 s (5 steps) on 16 vCPUs (AMD EPYC), summing to 96 s.", "r²SCAN single point with band energies, 3 runs (24 atoms, 32 k-points, bands at 43 k-points): 11 s each on 16 vCPUs (AMD EPYC), summing to 33 s.", "Together these used 34 vCPU-minutes."]}}